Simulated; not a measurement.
{"formula": "BaAg2Au", "space_group": "R3m", "property": "optical response and colour of a metal", "method": {"name": "r²SCAN", "program": "dft", "known_error": "In our tests on 21 metals, its reflectance near 633 nm missed the measured one by 4 percentage points in the median, but by 19 to 28 in copper, TiN and AuAl₂, and in an earlier test by 38 in VN."}, "notes": ["The spectrum is that of independent particles, without local fields or spin–orbit coupling. The free electrons' damping isn't calculated, but taken as 0.1 eV. The transitions between bands are smeared by 0.1 eV, and their lifetimes, which would smooth peaks and dips, are left out.", "A reflectance is a flat surface's at normal incidence, and the colour is that of its mirror reflection in daylight. They and ε are means over polarisations. The film is free-standing and has that mean ε, and the sunlight is AM1.5G. The sphere is far smaller than the wavelength, and a value for a range is a mean over photon energy. The dip is the lowest clear local minimum from 390 to 750 nm, and its place is only rough.", "r²SCAN puts the filled d bands of Ag and Au too high, so any transitions from them begin too low, in a true metal by some tenths of an eV.", "The lowest plasmon is taken as the first energy at which ε₁ rises through zero with an ε₂ under 2, or under 5 if that zero is sharp. The strongest peak of energy loss can lie far higher."], "values": {"unscreened_plasma_energy_of_free_electrons_eV": 4.09, "least_unscreened_plasma_energy_over_polarisations_eV": 2.42, "polarisation_of_plasmon_and_onset": "across c", "lowest_plasmon_eV": 7.09, "interband_onset_eV": null, "reflectance_percent": {"450 nm": 45, "550 nm": 56, "633 nm": 59, "650 nm": 60}, "permittivity_at_633_nm": {"ε1": -7.4, "ε2": 9.2}, "dip_in_reflectance": {"wavelength_nm": 420, "reflectance_percent": 42}, "interband_ε2": {"0.5 eV": 24, "0.75 eV": 40, "1 eV": 36, "1.25 eV": 26, "1.5 eV": 19, "2 eV": 8.8, "3 eV": 6.7, "5 eV": 5.0}, "plasmonic_quality_−ε1/ε2_at_633_nm": 0.8, "colour_CIELAB": {"L*": 79, "a*": -1, "b*": 10, "C*": 10}, "sunlight_absorbed_by_an_opaque_piece_percent": 41, "daylight_through_a_10_nm_film_percent": 47, "width_of_hyperbolic_range_eV": 0.0, "absorption_of_a_small_sphere_in_water_um2_per_um3": {"400 to 700 nm": 30, "700 to 1350 nm": 5.9}, "mean_interband_ε2_from_800_to_2500_nm": 30}, "structure": {"cell": {"a": 4.753, "c": 16.477}, "sites": [["Ba", "3a", 0, 0, 0], ["Ag", "3a", 0, 0, 0.1998], ["Ag", "3a", 0, 0, 0.5013], ["Au", "3a", 0, 0, 0.7955]], "relaxed_in": "r²SCAN", "starting_structure": "a calculated one from the Alexandria database"}, "ground_state": {"method": "r²SCAN", "program": "dft", "energy_above_hull_meV_per_atom": 51, "magnetic_order": "none"}, "notes_on_the_results": {"notes": ["The free electrons' plasma energy is 4.09 eV (4.7 across c and 2.4 along c). The plasmon is given for light polarised across c, where the crystal conducts best. That polarisation's ε₁ first rises through zero at 4.77 eV, but with an ε₂ of 3.5 that is too damped to count as a plasmon. With such a loss a zero counts only if its width is under a fifth of its energy, and this one's width is 1.93 eV. The lowest zero that is sharp, or has little loss, is the plasmon at 7.09 eV. By axis, the lowest plasmons are: 7.09 eV (a zero at 4.77 eV is too damped) across c and none under 8 eV (a zero at 0.45 eV is too damped) along c.", "Up to 8 eV, the mean ε₂ of the transitions between bands has local peaks of 40 at 0.8 eV, 6.8 at 3.0 eV and 5.7 at 5.2 eV. For light polarised across c, the ε₂ of the transitions between bands is already over 1 at 0.3 eV, the lowest energy that is looked at, so no onset is given. A clear window, in which it stays under 1 just above the plasmon, is looked for only where the plasmon lies under 5 eV.", "At 633 nm, by axis, ε is −12 + 10i across c and 1.1 + 7.4i along c. Depending on the polarisation, it reflects 71% across c and 35% along c, a contrast of 37 points by the unrounded values.", "Between 0.5 and 5 eV, a small sphere of it in water absorbs with its most prominent peak at 3.48 eV, where its cross-section for each volume is 77 μm² per μm³ and ε is −2.4 + 3.6i for the polarisation that absorbs most. The sphere's plasmon needs ε₁ near −3.5 and a small ε₂.", "From 1.76 eV to 4.76 eV, ε₁ is negative for one polarisation and positive for another, and that is the widest of several such stretches. But to count as hyperbolic it has to be larger in size than ε₂ in both, and no such range is 0.05 eV wide. Within that stretch it comes nearest at 2.64 eV, where ε is −4.8 + 5.1i across c and 4.1 + 5.9i along c."]}, "run_times": {"this_property": ["r²SCAN single point with independent-particle optics (4 atoms, 675 k-points, 70 bands, k·p interpolation between the k-points): 52 s on 4 vCPUs (AMD EPYC)."]}}